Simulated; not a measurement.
{"formula": "KWO(P2O7)", "space_group": "P2_1/c", "property": "relaxed structure and formation energy", "method": {"name": "r²SCAN+U (U = 3 eV on W)", "program": "dft", "known_error": "On oxides and halides with a U in our tests, it missed measured formation enthalpies by 0.03 eV per atom and volumes by 1% on average. Its competing phases and elements may have used any of our builds. Put on one zero, their energies agreed within 0.13 meV per atom in nine of ten, but about one magnetic run in fifty ended in another state."}, "notes": ["A learned potential took the relaxation's first steps, and DFT finished it. No distortion of lower symmetry was looked for, except any that an order of spins or orbitals brings, so the crystal may be unstable against one.", "The values with spin–orbit coupling rest on a further run, with no atom moved and the spins started along c. All the others leave it out.", "The hull is built from a list of measured and predicted phases of these elements, in the same method. Most of those were relaxed by a learned potential and then loosely by DFT, which in a few left the potential's cell as it was.", "The energies of the metals with a U, and of O₂, F₂ and Cl₂, each have a shift that is fitted to measured formation enthalpies.", "A label such as P1 counts that element's sites, in the structure's order.", "The formation energy is relative to bcc K, W's fitted energy, black P (measured enthalpies usually start from red P or else from white P, which lies higher) and O₂'s fitted energy.", "Our list of phases has no other structure of this formula, so none was compared.", "The formation energy isn't corrected for spin–orbit coupling.", "The gap in r²SCAN+U may be too narrow, but a U on Mo or W can also open a gap in a crystal that is really a metal.", "The magnetic orders were compared without spin–orbit coupling, which is strong on W, and can change which is lowest.", "r²SCAN+U can choose the wrong magnetic order, or give one to a crystal that really has none.", "A U can give moments to a compound with one d electron that really has none, as it does the metal SrVO₃, and VO₂, whose ions really pair."], "caution": "Some of these results are doubtful; see the notes after them.", "structure": {"cell": {"a": 5.063, "b": 11.814, "c": 12.566, "beta": 112.68}, "sites": [["K", "4e", 0.1765, 0.1299, 0.4491], ["W", "4e", 0.4068, 0.1179, 0.1676], ["P", "4e", 0.1126, 0.0655, 0.867], ["P", "4e", 0.1155, 0.6942, 0.849], ["O", "4e", 0.0435, 0.2107, 0.118], ["O", "4e", 0.0691, 0.1758, 0.7877], ["O", "4e", 0.1416, 0.5881, 0.9147], ["O", "4e", 0.1854, 0.5298, 0.6427], ["O", "4e", 0.2445, 0.5261, 0.3186], ["O", "4e", 0.2994, 0.1073, 0.985], ["O", "4e", 0.4074, 0.7374, 0.8549], ["O", "4e", 0.497, 0.1285, 0.3127]], "relaxed_in": "r²SCAN+U (U = 3 eV on W)", "before_relaxation": {"source": "a measured one from the Crystallography Open Database", "space_group": "P2_1/c", "cell": {"a": 5.063, "b": 11.77, "c": 12.527, "beta": 112.79}, "sites": [["K", "4e", 0.176, 0.1295, 0.4494], ["W", "4e", 0.4057, 0.1176, 0.1675], ["P", "4e", 0.1151, 0.0655, 0.8671], ["P", "4e", 0.1153, 0.6946, 0.8489], ["O", "4e", 0.0449, 0.2112, 0.1179], ["O", "4e", 0.0693, 0.1766, 0.7883], ["O", "4e", 0.1437, 0.5884, 0.9137], ["O", "4e", 0.1834, 0.5284, 0.6434], ["O", "4e", 0.2473, 0.5248, 0.3183], ["O", "4e", 0.2986, 0.108, 0.9856], ["O", "4e", 0.4065, 0.7384, 0.8545], ["O", "4e", 0.4998, 0.1291, 0.3118]]}}, "values": {"formation_energy_eV_per_atom": -2.428, "energy_above_hull_meV_per_atom": 0, "band_gap_eV": 2.87, "gap_is_direct": false, "least_direct_gap_eV": 2.95, "density_g_per_cm3": 3.95, "volume_Å3_per_atom": 14.45, "magnetic_order": "ferromagnetic", "kind_of_order_is_decided_in_this_method": false, "net_moment_μB_per_formula_unit": 1.0, "band_gap_with_spin_orbit_eV": 2.79, "dimensions_of_bonding": 3, "is_polar": false, "nearest_neighbours_Å": {"P–O": 1.48, "W–O": 1.7, "K–O": 2.61}, "neighbours": {"K": "10 O at 2.61 to 3.44 Å [3 more O at 4.06 to 4.15 Å]", "W": "6 O (1 at 1.70 and 5 at 2.02 to 2.15 Å) [WO₆ octahedron, uneven bonds, angles 81 to 98°]", "P1 and P2": "4 O at 1.48 to 1.62 Å", "O1, O5 and O6": "1 P at 1.50 to 1.53 Å, 1 W at 2.02 to 2.15 Å (P–O–W 146 to 151°) and 1 K at 3.10 to 3.44 Å", "O2": "2 P at 1.60 and 1.62 Å (131° apart) and 1 K at 2.97 Å", "O3": "1 P at 1.48 Å and 3 K (1 at 2.61, 1 at 2.81 and 1 at 3.25 Å)", "O4": "1 P at 1.53 Å and 1 W at 2.03 Å (P–O–W 136°)", "O7": "1 P at 1.54 Å, 1 W at 2.02 Å (P–O–W 140°) and 1 K at 2.85 Å", "O8": "1 W at 1.70 Å and 2 K at 2.78 and 3.20 Å"}, "shortest_distances_of_other_pairs_Å": {"K–P": 3.48, "K–W": 3.91}, "lowest_mixture_of_other_formulas": [{"formula": "WO(PO4)", "space_group": "P2_12_12_1", "share_of_atoms": 0.583, "formation_energy_eV_per_atom": -2.329, "structure_is_from": "the Materials Project"}, {"formula": "KPO3", "space_group": "P2_1/c", "share_of_atoms": 0.417, "formation_energy_eV_per_atom": -2.539, "structure_is_from": "the Materials Project"}], "energy_above_that_mixture_meV_per_atom": -11}, "measured": ["Measured at 293 K: a = 5.063 Å, b = 11.770 Å, c = 12.527 Å and β = 112.79° (Leclaire et al., Journal of Materials Chemistry, 2001; COD 7204038). The relaxed volume is 0.8% larger. In the measured cell, the relaxed fractional coordinates put every atom within 0.03 Å of its measured place.", "Measured: volume 14.34 Å³/atom (293 K, diffraction)."], "notes_on_the_results": {"notes": ["The lowest orders that were compared lie within 1 meV per magnetic atom of each other, so in this method the crystal would order only below about 10 K, if at all, unless other pairs of spins couple more strongly.", "Through its 6 O, W shares corners with 5 P. Through its 4 O, P1 shares corners with 3 W and 1 P (P–O–P 131°). Through its 4 O, P2 shares corners with 2 W and 1 P (P–O–P 131°). That count leaves out K.", "The relaxed crystal is itself among the listed phases, one from the Materials Project, and the Materials Project or the COD lists a sample in its space group.", "The magnetic order is undecided, since the lowest states are too close to rank with confidence.", "The gap depends on the order: in r²SCAN+U and on the same k-points, another state, with opposed spins and no net moment, has a gap that is 0.05 eV wider.", "Occupations of the d shells' natural orbitals, out of 1 for each spin, with U = 3 eV on W: W, majority 0.98, 0.39, 0.34, 0.33, 0.30 and minority 0.36, 0.30, 0.29, 0.28, 0.14.", "The electrons with a U may settle in several states, and this is the lowest that a search found in this cell.", "The band gap is indirect, from the zone-boundary point k = (0.5, 0, 0) to Γ. Both edges of the gap belong to the majority spin. The least direct gap within one spin lies at a point near k = (0.45, 0, −0.57). Here k is in the reciprocal axes of the conventional cell."]}, "run_times": {"relaxation_and_ground_state": ["The learned potential PET-MAD, first guess at the structure, which DFT may not use (48 atoms): 19 s on 4 vCPUs (AMD EPYC).", "r²SCAN+U single point, 21 runs (spin-polarised): from 13 s (48 atoms, 8 k-points, light settings) to 2.2 min (48 atoms, 72 k-points) on 16 vCPUs (AMD EPYC), summing to 9.7 min.", "r²SCAN+U single point (48 atoms, 12 k-points, light settings): 21 s on 4 vCPUs (AMD EPYC).", "r²SCAN+U search for the lowest filling of the orbitals, 2 runs (48 atoms, 4 k-points, spin-polarised, light settings): 42 s to 2.0 min each on 4 vCPUs (AMD EPYC).", "r²SCAN+U relaxation (48 atoms, 12 k-points, spin-polarised, 9 steps): 57 s on 16 vCPUs (AMD EPYC).", "r²SCAN+U single point with band energies, 4 runs (48 atoms, spin-polarised): from 37 s (8 k-points, bands at 17 k-points) to 1.9 min (72 k-points, bands at 62 k-points) on 16 vCPUs (AMD EPYC), summing to 5.0 min.", "r²SCAN+U+SOC single point with band energies (48 atoms, 8 k-points, bands at 17 k-points): 89 s on 16 vCPUs (AMD EPYC).", "Together these used 4.8 vCPU-hours."]}}